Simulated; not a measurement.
{"formula": "Sc4PtZn3", "space_group": "P4/mmm", "property": "electric field gradients and quadrupole couplings", "method": {"name": "r²SCAN", "program": "dft", "known_error": "These runs use's own PAW data, which differ from the ground state's."}, "notes": ["The gradients are for atoms at rest. Vzz is the tensor's principal value of largest size. A coupling is the size of eQVzz/h, for the isotope's tabulated quadrupole moment Q (Stone, IAEA, INDC(NDS)-0833, 2021). A site's number counts its element's sites in the structure's order.", "Spin–orbit coupling is left out, which can move the gradients at and beside Pt. In our tests it moved some heavy elements' by next to nothing, and Bi's in Bi₂Se₃ by over half.", "We haven't compared a gradient at Pt with measurement, so the known error doesn't cover it."], "caution": "Some of these results are doubtful; see the notes after them.", "values": {"sites": {"Sc1": {"Vzz_1e21_V_per_m2": 0.2, "asymmetry": 0.0, "isotope": "45Sc", "quadrupole_coupling_size_MHz": 1.04, "highest_NQR_line_MHz": 0.224}, "Sc2": {"Vzz_1e21_V_per_m2": -0.05, "asymmetry": 0.0, "isotope": "45Sc", "quadrupole_coupling_size_MHz": 0.275, "highest_NQR_line_MHz": 0.059}, "Pt": {"Vzz_1e21_V_per_m2": -9.6, "asymmetry": 0.0, "Vzz_axis": "along c"}, "Zn1": {"Vzz_1e21_V_per_m2": -0.16, "asymmetry": 0.0, "isotope": "67Zn", "quadrupole_coupling_size_MHz": 0.462, "highest_NQR_line_MHz": 0.139}, "Zn2": {"Vzz_1e21_V_per_m2": 1.14, "asymmetry": 0.0, "isotope": "67Zn", "quadrupole_coupling_size_MHz": 3.37, "highest_NQR_line_MHz": 1.01}}}, "structure": {"cell": {"a": 3.33, "c": 13.161}, "sites": [["Sc", "2g", 0, 0, 0.1202], ["Sc", "2g", 0, 0, 0.3732], ["Pt", "1c", 0.5, 0.5, 0], ["Zn", "1d", 0.5, 0.5, 0.5], ["Zn", "2h", 0.5, 0.5, 0.249]], "relaxed_in": "r²SCAN", "starting_structure": "a guess, made by putting other elements into a known structure and scaling its cell"}, "ground_state": {"method": "r²SCAN", "program": "dft", "energy_above_hull_meV_per_atom": 12, "magnetic_order": "none"}, "notes_on_the_results": {"notes": ["By Löwdin's projections in the DFT code, Pt's d orbitals hold 9.04 electrons, and dxy + dx²−y² − (dxz + dyz)/2 − dz² is +0.02, with z along the axis of Vzz. These counts move charge from anions to cations, so they compare only between sites with like neighbours, and to about 0.03 electron. A positive imbalance makes Vzz more positive, but uneven p orbitals, which aren't counted, often outweigh it.", "The gradient at Pt is what is left of large parts that cancel.", "At Sc1, Sc2, Zn1 and Zn2, a coarser mesh of k-points may change the gradient by up to a quarter, or by 0.04 × 10²¹ V/m² where it is small.", "The remaining notes are on the crystal's structure and ground state.", "Another structure of this formula, one from Alexandria in space group Pmmm, lies 10 meV per atom below the crystal."]}, "run_times": {"this_property": ["r²SCAN single point with electric field gradients (8 atoms, 2,704 k-points): 91 s on 4 vCPUs (Intel Xeon).", "r²SCAN single point with electric field gradients on a coarser k-mesh as a check (8 atoms, 1,350 k-points): 60 s on 4 vCPUs (Intel Xeon).", "r²SCAN single point (8 atoms, 676 k-points): 49 s on 4 vCPUs (Intel Xeon).", "Together these used 13 vCPU-minutes."]}}